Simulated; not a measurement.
{"formula": "HfCo3P2", "space_group": "C2/m", "property": "orbital make-up of the electronic states", "method": {"name": "r²SCAN, with Löwdin's projections of the states", "program": "our DFT code", "known_error": "In our tests on 61 crystals, our DFT code and VASP agreed within 0.05 eV on a centre and 1 point on a share nine times in ten, but another choice of orbitals often changes a share by 10 to 60% of itself, and typically moves a centre by 0.1 eV, or by 0.3 for an early metal's d and 0.7 for a metal's p."}, "notes": ["Our DFT code projects the states on free atoms' orbitals, made orthogonal by Löwdin's method, and our own script averages over energy, so counts and shares are approximate.", "A shell's centre is the mean energy of the middle 80% of its filled states, over all its element's atoms, and its marks are the means around their 10% and 90% points. Its count includes its share of the bonds, so a formally empty shell has one too.", "Energies are from the Fermi level, and states are counted down to −12 eV, or −17 for Hf 5d and P 3p. A shell may have gaps between its marks, so its centre is a mean and needn't be a level. Weight in a distant band can pull a mark far out, and the centre too.", "Densities of states are of both spins, and are converged to about 5%, except beside narrow peaks and in dips. Those at the Fermi level are averaged over about 0.1 eV, so beside a steep edge they take in its tail.", "The rest of the states lies in shells that aren't named, such as most elements' outer s, or in no orbital, as between the atoms. Most metals' empty p shells aren't projected on, so their neighbours' counts and shares take in part of that weight.", "These states are calculated without spin–orbit coupling, which would split Hf 5d.", "The remaining notes are on the crystal's structure and ground state.", "r²SCAN puts the magnetic metals Cr, Fe and Co too low in energy beside many of their compounds, so one that has been made can seem unstable, most of all where that element is among its competing phases.", "r²SCAN can give a metal moments that are too large, or that the real one lacks, and can choose the wrong order."], "caution": "The crystal's structure or ground state is in some doubt; see the notes after the results.", "values": {"filled_shells": {"Hf 5d": {"electrons_per_atom": 3.2, "centre_eV": -3.62, "lower_mark_eV": -9.3, "upper_mark_eV": -0.9}, "Co 3d": {"electrons_per_atom": 7.9, "centre_eV": -2.32, "lower_mark_eV": -4.9, "upper_mark_eV": -0.8}, "P 3p": {"electrons_per_atom": 3.7, "centre_eV": -5.72, "lower_mark_eV": -7.8, "upper_mark_eV": -2.7}}, "states_at_the_fermi_level_per_eV_per_atom": 0.33, "mean_states_per_eV_per_atom_in_ranges_from_the_fermi_level": {"−1.5 to 0 eV": 0.93, "−0.3 to 0 eV": 0.4, "0 to 0.3 eV": 0.34, "0 to 1.5 eV": 0.5}, "shares_at_the_fermi_level_percent": {"Co 3d": 72, "Hf 5d": 12, "P 3p": 11, "the rest": 5}, "states_at_the_fermi_level_per_eV_per_atom_of_its_element": {"Hf 5d": 0.25, "Co 3d": 0.48, "P 3p": 0.11}}, "structure": {"cell": {"a": 14.485, "b": 3.552, "c": 8.826, "beta": 107.68}, "sites": [["Hf", "2a", 0, 0, 0], ["Hf", "4i", 0.1531, 0, 0.6904], ["Co", "2d", 0, 0.5, 0.5], ["Co", "4i", 0.0411, 0, 0.3322], ["Co", "4i", 0.2185, 0, 0.391], ["Co", "4i", 0.3217, 0, 0.0375], ["Co", "4i", 0.3799, 0, 0.7981], ["P", "4i", 0.1991, 0, 0.1329], ["P", "4i", 0.3612, 0, 0.5464], ["P", "4i", 0.4614, 0, 0.2178]], "relaxed_in": "r²SCAN", "starting_structure": "a calculated one from the Alexandria database"}, "ground_state": {"method": "r²SCAN", "program": "our DFT code", "energy_above_hull_meV_per_atom": 38, "magnetic_order": "ferromagnetic", "kind_of_order_is_decided_in_this_method": false}, "notes_on_the_results": {"notes": ["Within 1.5 eV of the Fermi level the density of states, per eV and atom and averaged over about 0.1 eV, is highest (1.68) at −1.45 eV. Within 1.5 eV of the Fermi level it is lowest (0.33) at +0.05 eV.", "The remaining notes are on the crystal's structure and ground state.", "The magnetic order is undecided, since the lowest states are too close to rank with confidence."]}, "run_times": {"this_property": ["Our DFT code, r²SCAN single point with density of states (18 atoms, 500 k-points, 2,888-point k-mesh for the density of states, spin-polarised): 7.8 min on 16 vCPUs (AMD EPYC)."]}}